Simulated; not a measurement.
{"formula": "Ba2MnSnTe5", "space_group": "Cmc2_1", "property": "relaxed structure and formation energy", "method": {"name": "r²SCAN+rVV10", "program": "dft"}, "notes": ["A learned potential took the relaxation's first steps, and DFT finished it. No distortion of lower symmetry was looked for, except any that an order of spins or orbitals brings, so the crystal may be unstable against one.", "The hull is built from a list of measured and predicted phases of these elements, in the same method. Most of those were relaxed by a learned potential and then loosely by DFT, which in a few left the potential's cell as it was.", "In our tests the cohesive energies of 22 transition metals missed by 0.4 eV per atom on average, and a compound carries its elements' errors in proportion.", "A label such as Ba1 counts that element's sites, in the structure's order.", "Our list of phases has no other structure of this formula, so none was compared.", "r²SCAN+rVV10 can give a metal moments that are too large, or that the real one lacks, and can choose the wrong order."], "caution": "Some of these results are doubtful; see the notes after them.", "structure": {"cell": {"a": 4.428, "b": 21.179, "c": 13.589}, "sites": [["Ba", "4a", 0, 0.1259, 0], ["Ba", "4a", 0, 0.1276, 0.3794], ["Mn", "4a", 0, 0.2284, 0.7256], ["Sn", "4a", 0, 0.432, 0.1403], ["Te", "4a", 0, 0.0353, 0.7599], ["Te", "4a", 0, 0.2911, 0.3534], ["Te", "4a", 0, 0.3096, 0.0728], ["Te", "4a", 0, 0.3545, 0.6908], ["Te", "4a", 0, 0.4958, 0.964]], "relaxed_in": "r²SCAN+rVV10", "before_relaxation": {"source": "a calculated one from the Alexandria database", "space_group": "Cmc2_1", "cell": {"a": 4.44, "b": 21.713, "c": 13.656}, "sites": [["Ba", "4a", 0, 0.1249, 0], ["Ba", "4a", 0, 0.1283, 0.3813], ["Mn", "4a", 0, 0.227, 0.7255], ["Sn", "4a", 0, 0.433, 0.1461], ["Te", "4a", 0, 0.0336, 0.7691], ["Te", "4a", 0, 0.2889, 0.3553], ["Te", "4a", 0, 0.3104, 0.0805], ["Te", "4a", 0, 0.35, 0.6913], ["Te", "4a", 0, 0.4947, 0.9653]]}}, "values": {"formation_energy_eV_per_atom": -1.105, "energy_above_hull_meV_per_atom": 52, "cohesive_energy_eV_per_atom": 3.76, "band_gap_eV": 0.0, "states_at_fermi_level_per_eV_per_atom": 0.08, "unenhanced_sommerfeld_coefficient_mJ_per_K2_per_mol_of_atoms": 0.18, "density_g_per_cm3": 5.66, "volume_Å3_per_atom": 35.4, "magnetic_order": "antiferromagnetic", "kind_of_order_is_decided_in_this_method": false, "net_moment_μB_per_formula_unit": 0.0, "formation_energy_with_spin_orbit_eV_per_atom": -1.1, "band_gap_with_spin_orbit_eV": 0.0, "states_at_fermi_level_with_spin_orbit_per_eV_per_atom": null, "dimensions_of_bonding": 3, "is_polar": true, "nearest_neighbours_Å": {"Mn–Te": 2.71, "Sn–Te": 2.75, "Ba–Te": 3.41}, "neighbours": {"Ba1 and Ba2": "8 Te at 3.41 to 4.02 Å", "Mn": "5 Te (1 at 2.71, 2 at 2.84 and 2 at 3.14 Å) [MnTe₅ square pyramid]", "Sn": "4 Te (2 at 2.75 and 2 at 2.83 Å) [SnTe₄ tetrahedron, angles 100 to 115°]", "Te1": "2 Sn at 2.83 Å (103° apart) and 2 Ba at 3.79 and 3.81 Å", "Te2": "2 Mn at 2.84 Å (102° apart) and 3 Ba (2 at 3.46 and 1 at 3.48 Å)", "Te3": "1 Sn at 2.75 Å, 2 Mn at 3.14 Å and 3 Ba (2 at 3.69 and 1 at 4.02 Å)", "Te4": "1 Mn at 2.71 Å and 4 Ba (2 at 3.41 and 2 at 3.43 Å)", "Te5": "1 Sn at 2.75 Å and 4 Ba (2 at 3.57 and 2 at 3.61 Å)"}, "lowest_mixture_of_other_formulas": [{"formula": "Ba2SnTe5", "space_group": "Pnma", "share_of_atoms": 0.444, "formation_energy_eV_per_atom": -1.176, "structure_is_from": "the Materials Project"}, {"formula": "Ba2MnTe3", "space_group": "Pnma", "share_of_atoms": 0.333, "formation_energy_eV_per_atom": -1.617, "structure_is_from": "the Materials Project"}, {"formula": "MnTe", "space_group": "P4/nmm", "share_of_atoms": 0.111, "formation_energy_eV_per_atom": -0.568, "structure_is_from": "our own calculations"}, {"formula": "SnTe", "space_group": "Fm-3m", "share_of_atoms": 0.111, "formation_energy_eV_per_atom": -0.283, "structure_is_from": "the Materials Project"}], "energy_above_that_mixture_meV_per_atom": 52}, "notes_on_the_results": {"notes": ["The values with spin–orbit coupling rest on a further run, with no atom moved and the spins started along c. All the others leave it out. The states vary steeply with energy near the Fermi level, so their average can be far from the density at that level itself.", "The states at the Fermi level are averaged over about 0.1 eV. Its bands overlap so little that this average may be what gives it most of them, so they and the Sommerfeld coefficient are only rough.", "Through its 8 Te, Ba1 shares faces with 3 Ba, edges with 3 Ba and 3 Mn, and corners with 4 Ba, 2 Mn and 5 Sn. Through its 8 Te, Ba2 shares faces with 3 Ba, edges with 3 Ba, 3 Mn and 2 Sn, and corners with 4 Ba, 2 Mn and 2 Sn. Through its 5 Te, Mn shares edges with 6 Ba and 2 Mn, and corners with 4 Ba and 2 Sn. Through its 4 Te, Sn shares edges with 2 Ba, and corners with 7 Ba, 2 Mn and 2 Sn (Sn–Te–Sn 103°).", "The formation energy is relative to bcc Ba, antiferromagnetic δ-Mn (lower in r²SCAN+rVV10 than its usual form), grey Sn and trigonal Te.", "The MnTe in the mixture lies 12 meV per atom below its usual form, which is in space group P6_3/mmc (COD 1537607).", "The magnetic order is undecided, since the lowest states are too close to rank with confidence.", "Any gap is under 0.05 eV, as the valence and conduction bands touch or nearly do.", "With spin–orbit coupling it has no gap, as the valence and conduction bands touch. Without it there is none, as they overlap by at least 0.02 eV.", "Its bands, in r²SCAN+rVV10, touch or overlap only slightly, and that functional can close a real gap."], "on_the_method": {"known_error": "On compounds with a large volume per atom in our tests, it missed measured formation enthalpies by 0.06 eV per atom and volumes by 1.7% on average. Its competing phases and elements may have used any of our builds. Put on one zero, their energies agreed within 0.13 meV per atom in nine of ten, but about one magnetic run in fifty ended in another state."}}, "run_times": {"relaxation_and_ground_state": ["The learned potential PET-OMat, first guess at the structure, which DFT may not use (18 atoms): 9 s on 4 vCPUs (AMD EPYC).", "r²SCAN+rVV10 single point (18 atoms, 20 k-points, spin-polarised): 55 s on 4 vCPUs (Intel Xeon).", "r²SCAN+rVV10 single point, 10 runs (spin-polarised, light settings): from 17 s (18 atoms, 80 k-points) to 1.7 min (36 atoms, 40 k-points) on 16 vCPUs, summing to 5.9 min.", "r²SCAN+rVV10 relaxation, 3 runs (spin-polarised): from 72 s (18 atoms, 144 k-points, 2 steps) to 4.6 min (36 atoms, 72 k-points, 5 steps) on 16 vCPUs (Intel Xeon), summing to 9.7 min.", "r²SCAN+rVV10 single point with band energies, 2 runs (36 atoms, 72 k-points, spin-polarised): 3.0 min (bands at 30 k-points) and 3.5 min (bands at 94 k-points) on 16 vCPUs.", "r²SCAN+rVV10 single point with density of states (36 atoms, 20 k-points, 160-point k-mesh for the density of states, spin-polarised): 13 min on 16 vCPUs (Intel Xeon).", "r²SCAN+rVV10+SOC single point with density of states (36 atoms, 20 k-points, 160-point k-mesh for the density of states): 1.8 h on 16 vCPUs (Intel Xeon).", "r²SCAN+rVV10+SOC single point with band energies (36 atoms, 20 k-points, bands at 14 k-points): 5.0 min on 16 vCPUs (Intel Xeon).", "Together these used 39 vCPU-hours."]}}